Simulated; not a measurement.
{"formula": "CsCu2I3", "space_group": "Cmcm", "property": "relaxed structure and ground state", "method": {"name": "r²SCAN", "program": "ABINIT 10.8.3", "in_general": "The crystal is relaxed with density functional theory in ABINIT, a plane-wave PAW code, using r²SCAN, a meta-GGA functional, with spin. DFT starts from a learned potential's guess (PET-MAD or PET-OMat) where that lies near the starting structure, and from the starting structure too where the guess goes far. A few collinear magnetic orders are tried wherever a moment survives, and the relaxation keeps the starting symmetry unless such an order lowers it. All this is at 0 K, for perfectly ordered crystals, without zero-point energy, spin–orbit coupling, a Hubbard U or long-range dispersion forces. ABINIT's PAW files are the JTH set, which was made with PBE.", "caveats": ["r²SCAN binds monovalent Cu in halides too weakly against divalent Cu and the metal, by 0.3 to 0.5 eV for each Cu atom in our tests against measurement. So it makes the real CuCl, CuBr and CuI unstable, and halides with less Cu too stable.", "Spin–orbit coupling, which is left out, may narrow this gap. In our tests on 207 iodides, pooled over methods from PBE and r²SCAN to hybrids and G₀W₀, it took 0.2 eV off the gap in the median, and up to 0.5."]}, "notes": ["r²SCAN binds monovalent Cu in halides too weakly against divalent Cu and the metal, by 0.3 to 0.5 eV for each Cu atom in our tests against measurement. So it makes the real CuCl, CuBr and CuI unstable, and halides with less Cu too stable."], "values": {"volume_Å3_per_atom": 35.95, "density_g_per_cm3": 4.93, "formation_energy_eV_per_atom": -0.731, "band_gap_eV": 2.29, "least_direct_gap_eV": 2.29, "magnetic_order": "none"}, "structure": {"cell": {"a": 10.159, "b": 13.431, "c": 6.324}, "sites": [["Cs", "4c", 0, 0.1637, 0.25], ["Cu", "8e", 0.3722, 0, 0], ["I", "4c", 0, 0.6268, 0.25], ["I", "8g", 0.2242, 0.8878, 0.25]], "relaxed_in": "r²SCAN", "starting_structure": "a measured one from the Crystallography Open Database", "before_relaxation": {"space_group": "Cmcm", "cell": {"a": 10.548, "b": 13.172, "c": 6.097}, "sites": [["Cs", "4c", 0, 0.1722, 0.25], ["Cu", "8e", 0.351, 0, 0], ["I", "4c", 0, 0.6204, 0.25], ["I", "8g", 0.217, 0.881, 0.25]]}}, "measured": ["Measured at an unlisted temperature: a = 10.548 Å, b = 13.172 Å and c = 6.097 Å (Jiang et al., RSC Advances, 2023; COD 7246302). The relaxed volume is 1.9% larger. In the measured cell, the relaxed fractional coordinates put every atom within 0.23 Å of its measured place. One Cu atom's 3 nearest Cu in the measured crystal lie at a mean of 3.08 Å, and in the relaxed one the same atoms lie at a mean of 2.97 Å. Either the calculation or the measurement may be at fault, since published coordinates are often much less sure than the cell."], "notes_on_the_results": {"notes": ["Relaxed CsCu₂I₃: space group Cmcm, 12 atoms in the primitive cell, 35.95 Å³ per atom, 4.93 g/cm³", "Neighbours: Cs has 10 I at 3.96 to 4.35 Å [2 more I at 5.10 Å]. Cu has 3 Cu (1 at 2.60 and 2 at 3.16 Å) and 4 I (2 at 2.65 and 2 at 2.66 Å) [CuI₄ tetrahedron, angles 105 to 122°]. I1 has 4 Cu at 2.66 Å and 2 Cs at 4.23 Å. I2 has 2 Cu at 2.65 Å (73° apart) and 4 Cs (2 at 3.96, 1 at 4.11 and 1 at 4.35 Å).", "DFT ends in this structure both from the starting structure and from a learned potential's guess.", "Formation energy: −0.731 eV per atom, from bcc Cs (space group Im-3m), fcc Cu (space group Fm-3m) and solid I₂ (space group Cmce).", "Magnetism: no moments survive from a start with parallel spins.", "Band gap (r²SCAN): 2.29 eV, direct, at Γ. Spin–orbit coupling, which is left out, may narrow this gap. In our tests on 207 iodides, pooled over methods from PBE and r²SCAN to hybrids and G₀W₀, it took 0.2 eV off the gap in the median, and up to 0.5."]}, "run_times": {"this_calculation": ["ABINIT, r²SCAN single point, 2 runs (12 atoms, 16 k-points, spin-polarised, light settings): 7.3 to 7.4 min each on 16 vCPUs (Intel Xeon).", "The learned potential PET-OMat, finite-difference Hessian to precondition DFT's relaxation, 3 runs (12 atoms): 8 to 10 s each on 4 vCPUs (Intel Xeon), summing to 27 s.", "ABINIT, r²SCAN relaxation, 3 runs (12 atoms): from 12 min (16 k-points, 5 steps) to 32 min (8 k-points, 9 steps) on 16 vCPUs, summing to 68 min.", "ABINIT, r²SCAN single point with band energies (12 atoms, 24 k-points, bands at 52 k-points): 11 min on 16 vCPUs (AMD EPYC).", "Together these used 25 vCPU-hours."]}}